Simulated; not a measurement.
{"formula": "ScHfZr4Ge4", "space_group": "P4/m", "property": "magnetic ground state among collinear orders", "method": {"name": "r²SCAN", "program": "dft", "known_error": "On metals with no moment on V to Ni or in an f shell in our tests, it told rightly whether a magnet has a net moment or is an antiferromagnet in 4 of 7, gave moments to 7 of 18 that have no magnetic order, and made weak magnets' moments several times too large. Its competing phases and elements may have used any of our builds. Put on one zero, their energies agreed within 0.13 meV per atom in nine of ten, but about one magnetic run in fifty ended in another state."}, "notes": ["The moments are spins alone, and a site's is that within a sphere whose radius is about 0.4 of its atom's shortest bond.", "The values with spin–orbit coupling rest on a further run, with no atom moved and the spins started along c. All the others leave it out.", "The polarisation is averaged over about 0.1 eV."], "caution": "Some of these results are doubtful; see the notes after them.", "values": {"magnetic_order": "ferromagnetic", "kind_of_order_is_decided_in_this_method": true, "net_moment_μB_per_formula_unit": 0.87, "magnetisation_T": 0.052, "site_moments_μB": {"Sc": 0.18, "Zr": 0.07}, "spin_polarisation_at_fermi_level_percent": 12, "with_spin_orbit": {"sizes_of_spin_moments_μB": {"Sc": 0.18}, "net_spin_moment_μB_per_formula_unit": 0.9}, "without_it_on_the_same_k_points": {"sizes_of_spin_moments_μB": {"Sc": 0.19}, "net_spin_moment_μB_per_formula_unit": 0.92}, "list_of_orders": [{"order": "parallel spins", "energy_meV_per_magnetic_atom": 0}, {"order": "no moments", "energy_meV_per_magnetic_atom": 14.3}]}, "structure": {"cell": {"a": 7.174, "c": 3.773}, "sites": [["Sc", "1a", 0, 0, 0], ["Hf", "1c", 0.5, 0.5, 0], ["Zr", "4k", 0.1722, 0.3352, 0.5], ["Ge", "4j", 0.1303, 0.6317, 0]], "relaxed_in": "r²SCAN", "starting_structure": "a calculated one, made by putting other elements into a structure from the Materials Project or the Crystallography Open Database and relaxing it with the learned potential PET-OMat"}, "ground_state": {"method": "r²SCAN", "program": "dft", "energy_above_hull_meV_per_atom": 18}, "notes_on_the_results": {"notes": ["By their coarse meshes of k-points, the list's energies can be several meV off.", "DFT often gives a metal weak moments that the real one lacks, so this one's may not be real.", "This is the lowest state found from eight collinear starts. The list's distances and energies, per Sc, are from rougher runs with fewer k-points, on the structure relaxed from parallel spins. With the full k-points, and relaxed only where that promised a gain, the best other state lies 14.9 meV per Sc higher. Most of the moment lies outside the spheres of the atoms that count as magnetic, so these energies aren't couplings between those atoms' spins."]}}